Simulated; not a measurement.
{"formula": "Er3CuSnS7", "space_group": "P6_3", "property": "point defect", "of": {"defect": "Zr on Er's site"}, "method": {"name": "r²SCAN supercell at one k-point, searched from several starting structures in PBEsol, corrected for its size, and set against HSE06's band edges", "program": "VASP 6.6.1, with our DFT code for the band edges and the permittivity, and pydefect 0.10.1 for the correction"}, "notes": ["Charges from +1 to −1 were calculated, in a supercell of 48 atoms whose images lie 9.6 Å apart. There, at one mean-value k-point, away from Γ, VASP relaxed eleven defect structures with PBEsol, and then, with r²SCAN, the best at each charge that the defect held. A relaxation stops, often at its first step in the second functional, once it is predicted to gain under 4 meV more in the first or 8 meV in the second, and that gain is counted. One that runs out of steps may have up to 50 meV left. The size correction (after Kumagai and Oba) uses a static permittivity of 14.8 to 16.1 by axis.", "Where Zr has a partly filled d or f shell, its levels are less sure, since r²SCAN misplaces such a shell.", "The remaining notes are on the crystal's structure and ground state.", "Er is calculated as trivalent, with its 4f electrons held in the core, so their moment and levels are left out. Its PAW file is pslibrary's, regenerated with an added f projector that was set by agreement with VASP.", "r²SCAN puts Cu's and Ag's filled d levels too high, so such a compound's gap is typically 0.6 to 1.1 eV too narrow, and can close.", "The ground state's values with spin–orbit coupling are our DFT code's without it, plus the changes that VASP finds in r²SCAN, since our DFT code can't add it with our PAW files that hold 4f electrons in the core."], "caution": "Some of these results are doubtful; see the notes after them.", "values": {"host_band_gap_eV": 2.48, "stable_charges": null, "transition_levels": [{"charges": "+1/0", "above_valence_band_eV": null, "below_conduction_band_eV": null}], "formation_energy_with_fermi_level_at_valence_band_top_eV": {"+1": -0.57, "0": null}, "formation_energy_with_fermi_level_in_mid_gap_eV": 0.68, "growth_for_these_energies": {"favours_the_defect": "most", "chemical_potentials_from_elements_at_0_K_eV": {"Zr": -4.47, "Er": -5.28}, "in_equilibrium_with": ["the phases into which the crystal would decompose, in its place", "solid Er₂S₃ (structure by analogy)", "solid Sn₂S₃ from the Materials Project", "solid ZrSnS₃ from the Materials Project"]}}, "structure": {"cell": {"a": 9.634, "c": 6.234}, "sites": [["Er", "6c", 0.1553, 0.3604, 0], ["Cu", "2a", 0, 0, 0.1217], ["Sn", "2b", "1/3", "2/3", 0.4358], ["S", "2b", "1/3", "2/3", 0.8182], ["S", "6c", 0.0817, 0.5592, 0.2521], ["S", "6c", 0.1191, 0.2628, 0.5859]], "relaxed_in": "r²SCAN", "starting_structure": "a calculated one from the Materials Project"}, "ground_state": {"method": "r²SCAN", "program": "our DFT code", "energy_above_hull_meV_per_atom": 31, "magnetic_order_without_4f_moments": "none"}, "notes_on_the_results": {"notes": ["Aligned by the mean electrostatic potential, HSE06's valence-band top lies 0.52 eV below r²SCAN's, and its conduction-band bottom 0.17 eV above r²SCAN's, whose gap is 1.80 eV with the supercell's settings. These values leave out spin–orbit coupling, which narrows the ground state's gap by 0.02 eV. The 4f electrons of Er are held in the core, so any band edge, level or trapping that they would bring is left out. Unless it is said below, a deep level stays put while those edges move, so its depth changes by that edge's shift.", "The level (+1/0) isn't settled: at a charge of 0, the search for a trapped electron found only one that has at most a quarter of its orbital on any one atom, and whose depth this method can't give. Such a carrier can still be a small polaron that one atom shares with its neighbours. By r²SCAN or r²SCAN+rVV10, with the self-interaction taken out, most that we examined had over two thirds of their orbital on seven atoms.", "At a charge of +1, it has 7 S at 2.54 to 3.09 Å and 1 Cu at 2.99 Å, where Er had 7 S at 2.70 to 3.16 Å and 1 Cu at 3.11 Å. At a charge of −1, it has 7 S at 2.54 to 3.02 Å and 1 Cu at 3.17 Å, where Er had 7 S at 2.70 to 3.16 Å and 1 Cu at 3.11 Å.", "These energies put the crystal 31 meV per atom above its competing phases of other formulas, so it is taken as level with them, which narrows the chemical potentials' range or fixes them.", "These further numbers aren't settled. A state at a charge of 0 isn't counted, since a carrier might trap itself more deeply. If it is counted, then by r²SCAN's own states, at +1, 0 and −1, the metastable (+1/0) lies 0.30 eV below the conduction-band bottom. A carrier in a wide orbital is counted from its band edge there, and moves with it from r²SCAN to HSE06. The energy of an electron in a wide orbital depends on the cell. At its one k-point, the perfect crystal's lowest empty level lies 0.14 eV above the conduction-band bottom. At a charge of 0 the search for a trapped electron found one that is bound by 0.49 eV, but only 24% of it lies on its leading atom. The distortion that traps the electron costs 0.48 eV, so that its light would peak at 1.51 eV.", "At a charge of −1, but for the move of the conduction-band bottom to HSE06's, electrons are bound hardly more deeply than in the perfect crystal, if at all, and may lie on the host. So that charge isn't counted. Whether a charge more negative than 0 is stable isn't known, since that turns on an energy that this method can't give.", "These numbers aren't settled, and are only for information. The charges that came out stable are +1 and −1. With the Fermi level at the valence-band top, the formation energy came out at 1.88 eV or less at a charge of 0 and 3.38 eV at −1. A bound isn't a run's energy, but that of the next charge with a weakly bound carrier added. Counted from the valence-band top, the runs put the level (+1/−1) at 1.97 eV.", "With the Fermi level less than 0.57 eV above the valence-band top its energy is below zero, so it would form until it had pushed the Fermi level back.", "Only the nearest neighbours are listed, so longer bonds may be left out. HSE06 often makes so wide a gap too narrow, by a few tenths of an eV or, in the widest, by over 2 eV, so levels may lie further from one edge or both than is given, and one just inside the true gap may be missed. The edges' error also passes into the formation energies of charged states, and of those with a shallow or localised carrier."], "on_the_method": {"known_error": "Twenty donors' levels were 0.15 eV from measured ones on average, but the seven deeper than 0.1 eV were 0.4 off and the worst 1.4; formation energies were 0.5 eV off for Schottky and Frenkel pairs, nearly all in halides, and a like calculation of neutral oxygen vacancies was 0.8 eV off."}}, "run_times": {"this_property": ["Our DFT code, r²SCAN single point (24 atoms, 36 k-points): 29 s on 4 vCPUs (Intel Xeon).", "Our DFT code, HSE06 single point with band energies (24 atoms, 36 k-points, bands at 2 k-points): 4.6 min on 16 vCPUs (AMD EPYC).", "Our DFT code, r²SCAN single point with band energies (24 atoms, 45 k-points, bands at 4 k-points): 57 s on 4 vCPUs (Intel Xeon).", "Our DFT code, r²SCAN DFPT Γ-point phonons, permittivity and Born charges with their ground state (24 atoms, 45 k-points, 288-point k-mesh for the field's response in a reduced basis): 19 min on 16 vCPUs (AMD EPYC).", "pydefect, finite-size charge corrections, 13 runs: 2 to 3 s each on 4 vCPUs (AMD EPYC), summing to 29 s.", "Its runs, timed or not, include those on the perfect crystal, and any on an element, but not those behind its hull of competing phases."]}}